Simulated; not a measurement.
{"formula": "Sr2SiSe4", "space_group": "Ama2", "property": "dielectric response", "method": {"name": "r²SCAN perturbation theory for the field, and r²SCAN+rVV10 finite displacements for the vibrations, at 0 K", "program": "dft", "known_error": "In our tests against measurements, in r²SCAN, electronic permittivities of main-group and closed-shell compounds were typically 4% too high (65 crystals), and static ones under 20 were 4% off (85, mostly measured at room temperature)."}, "notes": ["The indices and the reflectance, at normal incidence, hold well below the gap and above the vibrations, and the polarisability is by Clausius and Mossotti's relation. A single permittivity is a mean over directions, and the single index and the reflectance follow from the mean electronic permittivity. The principal indices are listed lowest first, and the birefringence is their spread.", "Tensors have x along a and y in the plane of a and b, and a Born tensor is that of the atom at its site's listed position, with a row for each direction of the field. An element's sites are numbered in the structure's order.", "The listed frequencies are harmonic, at Γ and transverse, with each degenerate set given once. Stability away from Γ wasn't calculated.", "The static permittivity is for a cell that keeps its shape, so it leaves out any part from a piezoelectric strain.", "The remaining notes are on the crystal's structure and ground state.", "The gap in r²SCAN+rVV10 is typically 20 to 30% too narrow, by our tests."], "structure": {"cell": {"a": 10.167, "b": 10.503, "c": 7.4}, "sites": [["Sr", "4a", 0, 0, 0], ["Sr", "4b", 0.25, 0.1908, 0.4417], ["Si", "4b", 0.25, 0.2733, 0.9589], ["Se", "4b", 0.25, 0.0815, 0.8123], ["Se", "4b", 0.25, 0.4267, 0.7387], ["Se", "8c", 0.0653, 0.2844, 0.1328]], "relaxed_in": "r²SCAN+rVV10", "starting_structure": "a calculated one, made by putting other elements into a structure from the Materials Project or the Crystallography Open Database and relaxing it with the learned potential PET-OMat"}, "values": {"static_permittivity": 10.5, "electronic_permittivity": 5.09, "ionic_permittivity": 5.41, "refractive_index": 2.26, "principal_refractive_indices": [2.223, 2.261, 2.286], "birefringence": 0.063, "reflectance_below_the_gap": 0.149, "electronic_polarisability_Å3_per_formula_unit": 27.2, "static_permittivity_tensor": [[10.9, 0, 0], [0, 10.5, 0], [0, 0, 10.1]], "electronic_permittivity_tensor": [[5.11, 0, 0], [0, 4.94, 0], [0, 0, 5.23]], "born_charges_e": [{"site": "Sr1", "mean": 2.48, "tensor": [[2.71, 0.39, 0], [0.19, 2.55, 0], [0, 0, 2.18]]}, {"site": "Sr2", "mean": 2.52, "tensor": [[2.28, 0, 0], [0, 2.23, 0.24], [0, -0.1, 3.05]]}, {"site": "Si", "mean": 2.58, "tensor": [[2.57, 0, 0], [0, 2.42, -0.13], [0, -0.27, 2.75]]}, {"site": "Se1", "mean": -1.95, "tensor": [[-1.72, 0, 0], [0, -2.05, 0.05], [0, 0.04, -2.07]]}, {"site": "Se2", "mean": -1.91, "tensor": [[-1.53, 0, 0], [0, -2.2, 0.33], [0, 0.3, -1.98]]}, {"site": "Se3", "mean": -1.86, "tensor": [[-2.15, -0.03, 0.17], [-0.01, -1.47, -0.17], [0.17, -0.12, -1.96]]}], "infrared_active_frequencies_cm-1": [51, 55, 63, 67, 74, 80, 87, 98, 100, 110, 120, 121, 131, 136, 137, 142, 142, 147, 147, 158, 163, 186, 194, 198, 218, 222, 397, 402, 409, 414, 424], "permittivity_that_each_adds": [0.88, 0.13, 0.01, 0.13, 0.6, 0.0, 0.49, 0.78, 0.01, 0.56, 0.07, 0.14, 0.01, 0.05, 0.12, 0.04, 0.0, 0.11, 0.01, 0.06, 0.08, 0.3, 0.29, 0.05, 0.0, 0.0, 0.15, 0.01, 0.16, 0.16, 0.0], "other_optical_frequencies_cm-1": [41, 52, 97, 107, 113, 144, 159, 428], "highest_polar_longitudinal_frequency_cm-1": 435}, "ground_state": {"method": "r²SCAN+rVV10", "program": "dft", "energy_above_hull_meV_per_atom": 10, "magnetic_order": "none"}, "notes_on_the_results": {"notes": ["Of the 5.41 that the ions add to the mean permittivity, 0.88 comes from the vibration at 51 cm⁻¹ (kinetic energy 59% Sr and 40% Se), 0.78 from that at 98 cm⁻¹ (65% Sr and 33% Se) and 0.60 from that at 74 cm⁻¹ (51% Se and 46% Sr). The polar vibrations' mean frequency, weighted by what each adds and taken over inverse squares, is 84 cm⁻¹.", "The lowest optical vibration's kinetic energy is 65% Sr and 35% Se, and the highest one's 83% Si and 16% Se.", "The remaining notes are on the crystal's structure and ground state.", "The crystal lies 10 meV per atom above another structure of this formula, one from our own calculations in space group P2_1."]}, "run_times": {"this_property": ["r²SCAN+rVV10 finite-difference Γ-point phonons with their ground state (14 atoms, 48 k-points): 2.7 min on 16 vCPUs (AMD EPYC).", "r²SCAN DFPT permittivity and Born charges with their ground state (14 atoms, 48 k-points, further k-points of its own for the field's response): 27 s on 16 vCPUs (AMD EPYC).", "Together these used 51 vCPU-minutes."]}}